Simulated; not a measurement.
{"formula": "Tl4Sc3PaTe8", "space_group": "R-3m", "property": "electric field gradients and quadrupole couplings", "method": {"name": "r²SCAN+rVV10", "program": "dft", "known_error": "In our tests on 74 crystals, none a known magnet or with a U, 83 quadrupole couplings lay typically 10% from the measured ones, but small ones can be far off, and in four salts with nearly degenerate d orbitals Fe's Mössbauer splittings were mostly 1.6 to 3 times too large."}, "notes": ["The gradients are for atoms at rest. Vzz is the tensor's principal value of largest size. A coupling is the size of eQVzz/h, for the isotope's tabulated quadrupole moment Q (Stone, IAEA, INDC(NDS)-0833, 2021). A site's number counts its element's sites in the structure's order.", "Spin–orbit coupling is left out, which can move the gradients at and beside Tl, Pa and Te. In our tests it moved some heavy elements' by next to nothing, and Bi's in Bi₂Se₃ by over half.", "We haven't compared a gradient at Tl1 and Tl2 with measurement, so the known error doesn't cover it.", "The remaining notes are on the crystal's structure and ground state.", "Few compounds of Pa have been made, so a missing competing phase is likelier than usual.", "A partly filled 5f shell has several states in r²SCAN, and a calculation can end in one that is up to 0.1 eV per atom above the lowest, with another gap and another ranking of the magnetic orders. In our tests, r²SCAN's volumes for metals with moments on uranium, plutonium or americium ran from 6% too small to 15% too large.", "The ground state's moments on protactinium are the spins alone, without the orbital moments that spin–orbit coupling brings. The real moments on protactinium, and their order, may be quite different, and in many such metals they vanish.", "DFT can miss strong correlation in the 5f bands of protactinium, so the real states at the Fermi level may be quite different.", "r²SCAN+rVV10 can give a metal moments that are too large, or that the real one lacks, and can choose the wrong order."], "caution": "Some of these results are doubtful; see the notes after them.", "structure": {"cell": {"a": 8.532, "c": 24.425}, "sites": [["Tl", "3a", 0, 0, 0], ["Tl", "9e", 0.5, 0, 0], ["Sc", "9d", 0.5, 0, 0.5], ["Pa", "3b", 0, 0, 0.5], ["Te", "6c", 0, 0, 0.2341], ["Te", "18h", 0.1605, 0.8395, 0.0962]], "relaxed_in": "r²SCAN+rVV10", "starting_structure": "a calculated one from the Alexandria database"}, "values": {"sites": {"Tl1": {"Vzz_1e21_V_per_m2": -5.59, "asymmetry": 0.01}, "Tl2": {"Vzz_1e21_V_per_m2": -3.32, "asymmetry": 0.81}, "Sc": {"Vzz_1e21_V_per_m2": -0.77, "asymmetry": 0.64, "isotope": "45Sc", "quadrupole_coupling_size_MHz": 4.11, "highest_NQR_line_MHz": 0.843}, "Pa": {"Vzz_1e21_V_per_m2": null}, "Te1": {"Vzz_1e21_V_per_m2": 3.75, "asymmetry": 0.01}, "Te2": {"Vzz_1e21_V_per_m2": -6.65, "asymmetry": 0.69}}}, "ground_state": {"method": "r²SCAN+rVV10", "program": "dft", "energy_above_hull_meV_per_atom": 27, "magnetic_order": "antiferromagnetic", "kind_of_order_is_decided_in_this_method": false}, "notes_on_the_results": {"notes": ["In 10²¹ V/m², Vzz comes out as −8.15 (asymmetry 0.09) at Pa. That isn't given as a value, since the f shell may be partly filled, and this calculation can't be relied on for which of its orbitals are filled.", "At Tl1, Tl2, Te1 and Te2, a coarser mesh of k-points may change the gradient by up to a quarter, or by 0.04 × 10²¹ V/m² where it is small.", "The gradients are those of the magnetic state, whose order, uneven filling of the orbitals or slight distortion can give a site a gradient or an asymmetry that the structure's symmetry forbids. Where it makes a site's atoms differ, the largest is given. Vzz runs from −0.77 to −0.44 at Sc and from −6.65 to −6.39 at Te2. An NQR line leaves out the hyperfine field of that order, which would split it.", "Where the asymmetry is near 1, Vzz's sign and axis say little.", "The remaining notes are on the crystal's structure and ground state.", "The magnetic order is undecided, since the lowest states are too close to rank with confidence.", "A distortion to a lower symmetry strains the crystal by up to 0.4%, which is averaged out in the structure that is given.", "Spin–orbit coupling takes the ground state's density of states at the Fermi level from 0.22 to 0.31 per eV per atom."]}, "run_times": {"this_property": ["r²SCAN+rVV10 single point with electric field gradients, 2 runs (32 atoms, spin-polarised): 5.4 min (64 k-points) and 8.7 min (108 k-points) on 16 vCPUs (Intel Xeon)."]}}